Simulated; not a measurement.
{"formula": "KSb5S8", "space_group": "Pc", "property": "relaxed structure and ground state", "method": {"name": "optB88-vdW", "program": "VASP 6.6.1", "in_general": "The crystal is relaxed with density functional theory in VASP, a plane-wave PAW code, using optB88-vdW, a nonlocal van der Waals functional, with spin. DFT starts from a learned potential's guess (PET-MAD or PET-OMat) where that lies near the starting structure, and from the starting structure too where the guess goes far. A few collinear magnetic orders are tried wherever a moment survives, and the relaxation keeps the starting symmetry unless such an order lowers it. All this is at 0 K, for perfectly ordered crystals, without zero-point energy, spin–orbit coupling or a Hubbard U. VASP gives the energies, forces and stresses, and our own optimiser moves the atoms and the cell, with the stress corrected for the finite cutoff."}, "values": {"volume_Å3_per_atom": 26.36, "density_g_per_cm3": 4.07, "formation_energy_eV_per_atom": -0.475, "band_gap_eV": 1.47, "least_direct_gap_eV": 1.5, "magnetic_order": "none"}, "structure": {"cell": {"a": 8.334, "b": 19.557, "c": 12.146, "beta": 131.78}, "sites": [["K", "2a", 0, 0.0505, 0], ["K", "2a", 0.0722, 0.4429, 0.2641], ["Sb", "2a", 0.0651, 0.1313, 0.7342], ["Sb", "2a", 0.2619, 0.2617, 0.2509], ["Sb", "2a", 0.2781, 0.2278, 0.5553], ["Sb", "2a", 0.4434, 0.3688, 0.0539], ["Sb", "2a", 0.4965, 0.0459, 0.47], ["Sb", "2a", 0.498, 0.4571, 0.7149], ["Sb", "2a", 0.6748, 0.1499, 0.2925], ["Sb", "2a", 0.6837, 0.2123, 0.0006], ["Sb", "2a", 0.8698, 0.2877, 0.8076], ["Sb", "2a", 0.9134, 0.3525, 0.5279], ["S", "2a", 0.0447, 0.1581, 0.2166], ["S", "2a", 0.0566, 0.4007, 0.847], ["S", "2a", 0.0805, 0.1095, 0.5391], ["S", "2a", 0.092, 0.4622, 0.5445], ["S", "2a", 0.2535, 0.278, 0.7319], ["S", "2a", 0.2913, 0.2235, 0.0729], ["S", "2a", 0.4303, 0.0834, 0.9595], ["S", "2a", 0.4709, 0.4022, 0.263], ["S", "2a", 0.5067, 0.3428, 0.5944], ["S", "2a", 0.5146, 0.0344, 0.2759], ["S", "2a", 0.5493, 0.4915, 0.0506], ["S", "2a", 0.6368, 0.1969, 0.4666], ["S", "2a", 0.6562, 0.1652, 0.8015], ["S", "2a", 0.8583, 0.3238, 0.0034], ["S", "2a", 0.8828, 0.0178, 0.6903], ["S", "2a", 0.9095, 0.2941, 0.3428]], "relaxed_in": "optB88-vdW", "starting_structure": "a calculated one from the Materials Project", "before_relaxation": {"space_group": "Pc", "cell": {"a": 8.375, "b": 19.658, "c": 12.339, "beta": 131.91}, "sites": [["K", "2a", 0, 0.0506, 0], ["K", "2a", 0.0701, 0.4425, 0.2672], ["Sb", "2a", 0.0694, 0.1277, 0.739], ["Sb", "2a", 0.2727, 0.2591, 0.261], ["Sb", "2a", 0.2852, 0.2284, 0.5671], ["Sb", "2a", 0.4382, 0.3729, 0.059], ["Sb", "2a", 0.4984, 0.0451, 0.4709], ["Sb", "2a", 0.4991, 0.4591, 0.72], ["Sb", "2a", 0.6744, 0.1516, 0.2994], ["Sb", "2a", 0.695, 0.2163, 0.0095], ["Sb", "2a", 0.8708, 0.2893, 0.8156], ["Sb", "2a", 0.9265, 0.3507, 0.5367], ["S", "2a", 0.0456, 0.1606, 0.2173], ["S", "2a", 0.0553, 0.4003, 0.8542], ["S", "2a", 0.0817, 0.1117, 0.5479], ["S", "2a", 0.1004, 0.459, 0.5546], ["S", "2a", 0.2536, 0.2793, 0.734], ["S", "2a", 0.3062, 0.2233, 0.0896], ["S", "2a", 0.4256, 0.0807, 0.9591], ["S", "2a", 0.4696, 0.4059, 0.2628], ["S", "2a", 0.5157, 0.341, 0.6089], ["S", "2a", 0.5184, 0.037, 0.2827], ["S", "2a", 0.5389, 0.4934, 0.0532], ["S", "2a", 0.6364, 0.1969, 0.4676], ["S", "2a", 0.6543, 0.1684, 0.8114], ["S", "2a", 0.8676, 0.3228, 0.0107], ["S", "2a", 0.8795, 0.0176, 0.6876], ["S", "2a", 0.9205, 0.2935, 0.3573]]}}, "notes_on_the_results": {"notes": ["Relaxed KSb₅S₈: space group Pc, 56 atoms in the primitive cell, 26.36 Å³ per atom, 4.07 g/cm³", "Neighbours: K1 has 9 S (7 at 3.14 to 3.44 and 2 at 3.91 to 3.98 Å) [1 more S at 4.48 Å]. K2 has 9 S at 3.25 to 3.70 Å. Sb1 has 5 S (3 at 2.49 to 2.56 and 2 at 3.08 to 3.28 Å) [SbS₃ trigonal pyramid; 1 more S at 3.66 Å]. Sb2 has 5 S at 2.45 to 3.20 Å [1 more S at 3.57 Å]. Sb3 has 5 S at 2.49 to 2.80 Å [SbS₅ square pyramid]. Sb4, Sb5 and Sb10 have 4 S (3 at 2.47 to 2.63 and 1 at 3.01 to 3.19 Å) [SbS₄, with angles of 79 to 174°; more S from 3.34 Å]. Sb6 has 4 S at 2.51 to 2.85 Å [SbS₄, all to one side, with angles of 80 to 161°]. Sb7 has 5 S (4 at 2.51 to 2.84 and 1 at 3.25 Å) [1 more S at 3.35 Å]. Sb8 has 5 S (3 at 2.45 to 2.61 and 2 at 3.09 to 3.11 Å) [1 more S at 3.60 Å]. Sb9 has 5 S (3 at 2.54 to 2.57 and 2 at 2.96 to 3.04 Å). S1 and S2 have 2 Sb at 2.51 to 2.56 Å (93 to 101° apart) and 1 K at 3.19 to 3.25 Å. S3 and S14 have 3 Sb at 2.49 to 2.89 Å and 1 K at 3.17 to 3.33 Å. S4, S10, S11 and S15 have 2 Sb at 2.47 to 2.57 Å (97 to 115° apart) and 2 K at 3.25 to 3.44 Å. S5 and S12 have 4 Sb (2 at 2.49 to 2.71 and 2 at 3.08 to 3.28 Å, the nearest two 94° apart). S6 has 4 Sb (1 at 2.45 and 3 at 2.84 to 3.18 Å) and 1 K at 3.91 Å. S7 has 3 Sb (1 at 2.56, 1 at 2.57 and 1 at 3.11 Å, the nearest two 118° apart). S8 has 4 Sb (1 at 2.48 and 3 at 2.85 to 3.20 Å) and 1 K at 3.43 Å. S9 has 3 Sb (1 at 2.57, 1 at 2.70 and 1 at 2.78 Å) and 1 K at 3.70 Å. S13 has 3 Sb (1 at 2.45, 1 at 2.80 and 1 at 2.96 Å) and 1 K at 3.14 Å. S16 has 5 Sb (2 at 2.50 to 2.69 and 3 at 3.25 to 3.60 Å, the nearest two 92° apart) and 1 K at 3.60 Å. The shortest Sb–Sb distance is 3.67 Å and K–Sb 3.93 Å.", "DFT ends in this structure both from the starting structure and from a learned potential's guess.", "Formation energy: −0.475 eV per atom, from bcc K (space group Im-3m), rhombohedral Sb (space group R-3m) and orthorhombic S₈ (space group Fddd).", "Magnetism: no moments survive from a start with parallel spins.", "Band gap (optB88-vdW): 1.47 eV, indirect, from a point near k = (0.21, 0.03, 0.23) to a point near k = (0.43, 0, −0.47). The least direct gap is 1.50 eV, at a point near k = (0.21, 0.03, 0.14). Here k is in the reciprocal axes of the conventional cell."]}, "run_times": {"this_calculation": ["The learned potential PET-MAD, first guess at the structure, which DFT may not use (56 atoms): 15 s on 4 vCPUs (Intel Xeon).", "VASP, optB88-vdW single point, 3 runs (56 atoms): from 13 min (4 k-points, spin-polarised, light settings) to 25 min (16 k-points) on 32 vCPUs (AMD EPYC), summing to 56 min.", "The learned potential PET-OMat, finite-difference Hessian to precondition DFT's relaxation, 2 runs (56 atoms): 33 to 35 s each on 4 vCPUs (AMD EPYC).", "VASP, optB88-vdW relaxation, 2 runs (56 atoms, 4 k-points): 25 min (4 steps) and 50 min (7 steps) on 32 vCPUs (AMD EPYC).", "VASP, optB88-vdW single point with band energies (56 atoms, 8 k-points, bands at 153 k-points): 4.9 h on 32 vCPUs (AMD EPYC).", "Together these used 227 vCPU-hours."]}}